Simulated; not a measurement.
{"formula": "C14H13N3O3", "space_group": "Cc", "property": "orbital make-up of the electronic states", "method": {"name": "r²SCAN+rVV10, with Löwdin's projections of the states", "program": "our DFT code", "known_error": "In our tests on 61 crystals, our DFT code and VASP agreed within 0.05 eV on a centre and 1 point on a share nine times in ten, but another choice of orbitals often changes a share by 10 to 60% of itself, and typically moves a centre by 0.1 eV, or by 0.3 for an early metal's d and 0.7 for a metal's p."}, "notes": ["Our DFT code projects the states on free atoms' orbitals, made orthogonal by Löwdin's method, and our own script averages over energy, so counts and shares are approximate.", "A shell's centre is the mean energy of the middle 80% of its filled states, over all its element's atoms, and its marks are the means around their 10% and 90% points. Its count includes its share of the bonds, so a formally empty shell has one too.", "Energies are from the valence-band top, and states are counted down to −12 eV. A shell may have gaps between its marks, so its centre is a mean and needn't be a level. Weight in a distant band can pull a mark far out, and the centre too.", "The shares of the highest filled and the lowest empty state are means over any states that are degenerate with them. Those within 0.3 eV can differ, since a flatter band nearby can outweigh that state.", "The rest of the states lies in shells that aren't named, such as most elements' outer s, or in no orbital, as between the atoms."], "caution": "Some of these results are doubtful; see the notes after them.", "values": {"filled_shells": {"C 2p": {"electrons_per_atom": 2.6, "centre_eV": -5.65, "lower_mark_eV": -9.7, "upper_mark_eV": -1.8}, "H 1s": {"electrons_per_atom": 0.6, "centre_eV": -6.57, "lower_mark_eV": -10.5, "upper_mark_eV": -3.2}, "O 2p": {"electrons_per_atom": 4.5, "centre_eV": -4.54, "lower_mark_eV": -8.6, "upper_mark_eV": -1.3}, "N 2p": {"electrons_per_atom": 3.4, "centre_eV": -5.27, "lower_mark_eV": -10.7, "upper_mark_eV": -1.5}}, "shares_within_0.3_eV_of_the_valence_band_top_percent": {"C 2p": 53, "O 2p": 27, "N 2p": 17, "H 1s": 1, "the rest": 2}, "shares_within_0.3_eV_of_the_conduction_band_bottom_percent": {"C 2p": 66, "N 2p": 21, "O 2p": 9, "H 1s": 1, "the rest": 4}, "shares_of_the_highest_filled_state_percent": {"C 2p": 51, "O 2p": 26, "N 2p": 20, "H 1s": 1, "the rest": 2}, "shares_of_the_lowest_empty_state_percent": {"C 2p": 67, "N 2p": 20, "O 2p": 9, "H 1s": 1, "the rest": 4}}, "structure": {"cell": {"a": 14.575, "b": 12.156, "c": 7.421, "beta": 115.05}, "sites": [["C", "4a", 0, 0.0246, 0], ["C", "4a", 0.0087, 0.1991, 0.8597], ["C", "4a", 0.0292, 0.2663, 0.3904], ["C", "4a", 0.0564, 0.3773, 0.4016], ["C", "4a", 0.0964, 0.0451, 0.1467], ["C", "4a", 0.1041, 0.2132, 0.013], ["C", "4a", 0.1539, 0.4088, 0.553], ["C", "4a", 0.3375, 0.0968, 0.0132], ["C", "4a", 0.3521, 0.408, 0.1842], ["C", "4a", 0.3743, 0.1975, 0.5999], ["C", "4a", 0.3984, 0.0839, 0.6171], ["C", "4a", 0.4397, 0.2701, 0.7403], ["C", "4a", 0.454, 0.396, 0.3538], ["C", "4a", 0.4895, 0.0477, 0.7638], ["H", "4a", 0.0099, 0.4615, 0.7776], ["H", "4a", 0.0806, 0.2086, 0.497], ["H", "4a", 0.1344, -0.0142, 0.2641], ["H", "4a", 0.1477, 0.2875, 0.0241], ["H", "4a", 0.1927, 0.3492, 0.6714], ["H", "4a", 0.2457, 0.1821, 0.3547], ["H", "4a", 0.2716, 0.1346, 0.8959], ["H", "4a", 0.3081, 0.4672, 0.8257], ["H", "4a", 0.3396, 0.1184, 0.1579], ["H", "4a", 0.4053, 0.1259, 0.0009], ["H", "4a", 0.4179, 0.3557, 0.7255], ["H", "4a", 0.4634, 0.4474, 1.0014], ["H", "4a", 0.4759, 0.2393, 0.2451], ["O", "4a", 0.2901, 0.2378, 0.4557], ["O", "4a", 0.3257, 0.0191, 0.4828], ["O", "4a", 0.3298, 0.3526, 0.0312], ["N", "4a", 0.1473, 0.1375, 0.1549], ["N", "4a", 0.1962, 0.4991, 0.0469], ["N", "4a", 0.2894, 0.4843, 0.2022]], "relaxed_in": "r²SCAN+rVV10", "starting_structure": "a measured one from the Crystallography Open Database"}, "ground_state": {"method": "r²SCAN+rVV10", "program": "our DFT code", "energy_above_hull_meV_per_atom": 256, "magnetic_order": "none"}, "notes_on_the_results": {"notes": ["What a shell has below the lowest energy that is counted, as in the 2s bands of N, O and F, is left out, so its count can be short. That limit may run through a band here, so the marks and centres of H 1s and N 2p may depend on it.", "The remaining notes are on the crystal's structure and ground state.", "Its volume ends 7% smaller than in the measured structure from which it began. The calculation leaves out thermal and zero-point expansion.", "In our tests on crystals of molecules, so narrow a gap in r²SCAN+rVV10 was typically 25 to 40% narrower than HSE06's, which may itself be too narrow."]}, "run_times": {"this_property": ["Our DFT code, r²SCAN+rVV10 single point with density of states (66 atoms, 36 k-points, 441-point k-mesh for the density of states): 4.3 min on 16 vCPUs (Intel Xeon)."]}}